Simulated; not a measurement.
{"formula": "TlYTe2", "space_group": "R-3m", "property": "large polarons", "method": {"name": "r²SCAN+rVV10, by Fröhlich's model and Feynman's solution of it, from the band masses, the Born charges and the vibrations at Γ, with the response to a field in r²SCAN", "program": "dft", "known_error": "In our tests on six simple semiconductors and halides, the electrons' coupling lay within 20% of the value that follows from measurements in five (listed by Devreese, arXiv:cond-mat/0004497) and was half of it in CuCl (whose measured phonon we took from memory), and holes, edges of d or f bands and compounds of Pb, Bi or Po weren't tested."}, "notes": ["Spin–orbit coupling is left out. Where an edge is made of the levels of Tl or Te, other than s levels, it can change that carrier's mass severalfold, and the other values change with the mass.", "Masses are in electron masses, at the polar phonons' energy from each band edge, and α is the Fröhlich coupling. The model leaves out short-range forces, which can trap a carrier whatever its α.", "Here k is in the reciprocal vectors of the cell that is given.", "The remaining notes are on the crystal's structure and ground state.", "Without spin–orbit coupling, a narrow gap in r²SCAN+rVV10 of a compound of Sb, Te, Hg or Tl can be too wide as well as too narrow.", "With spin–orbit coupling a gap in r²SCAN+rVV10 is usually too narrow, so it needn't be nearer the real one than the gap without."], "caution": "Some of these results are doubtful; see the notes after them.", "structure": {"cell": {"a": 4.414, "c": 24.259}, "sites": [["Tl", "3a", 0, 0, 0], ["Y", "3b", 0, 0, 0.5], ["Te", "6c", 0, 0, 0.2386]], "relaxed_in": "r²SCAN+rVV10", "starting_structure": "a calculated one from the Materials Project"}, "values": {"electron_frohlich_coupling": 1.85, "electron_polaron_binding_meV": 31, "electron_polaron_mass_m_e": 1.0, "hole_frohlich_coupling": 0.824, "hole_polaron_binding_meV": 14, "hole_polaron_mass_m_e": 0.24, "mean_longitudinal_polar_phonon_meV": 17}, "ground_state": {"method": "r²SCAN+rVV10", "program": "dft", "energy_above_hull_meV_per_atom": 0, "magnetic_order": "none"}, "notes_on_the_results": {"notes": ["ε∞ is 8.89 and ε₀ is 19.7, and 1/ε∞ − 1/ε₀, as a mean over directions, is 0.0617. The longitudinal polar modes that screen most lie between 9 and 24 meV.", "Electrons, at the zone-boundary point k = (0, 0.5, 1): the conductivity mass is 0.58, and α uses ⟨√m⟩² = 1.0. Summed over the polar modes, α is 1.85, and with a mean phonon of 16 meV the length √(ħ/2mω) is 15.1 Å. The polaron is bound by 31.0 meV, and its mass is 1.0. With the band's anisotropy, the coupling adds to the polaron's mass, to first order, as α = 2.91 would in a round band. By direction and band, the masses run from about 0.23 to 7.1 or more, so one mass stands for them only roughly.", "Holes, at the zone-boundary point k = (0, 0, 1.5): the conductivity mass is 0.21, and α uses ⟨√m⟩² = 0.21. Summed over the polar modes, α is 0.82, and with a mean phonon of 17 meV the length √(ħ/2mω) is 32.9 Å. The polaron is bound by 14.0 meV, and its mass is 0.24.", "Each band within 0.12 eV of an edge is calculated out to 0.4 Å⁻¹ from it, and interpolated smoothly between the calculated directions. The conductivity mass is from the carriers' mean squared speed in those bands, by Boltzmann's weights. Their kT is set to two fifths of the phonons' energy, so that a parabolic band's current would be carried at that energy.", "For the coupling and the range of masses, a band is taken as a parabola in each direction, which understates α and the polaron's mass where it flattens further out. Where it doesn't reach the phonons' energy, the parabola is fitted where it comes nearest to that, and is rough. In the coupling, a split-off band counts by its Boltzmann factor at 300 K, or is left out if it's over 0.04 eV away and flat in some direction. A polaron's mass is the conductivity mass times the factor that Feynman's whole solution gives for the ellipsoid that best fits its band.", "With so narrow a calculated gap, ε∞ and a light band's mass can be far off, and the polarons' values with them."]}, "run_times": {"this_property": ["r²SCAN+rVV10 finite-difference Γ-point phonons with their ground state (4 atoms, 108 k-points): 12 s on 16 vCPUs (AMD EPYC).", "r²SCAN DFPT permittivity and Born charges with their ground state (4 atoms, 108 k-points, further k-points of its own for the field's response): 50 s on 4 vCPUs (AMD EPYC).", "r²SCAN+rVV10 single point with band energies, 2 runs (4 atoms, 196 k-points): 7 s (bands at 56 k-points) and 9 s (bands at 98 k-points) on 4 vCPUs (AMD EPYC).", "Together these used 7.6 vCPU-minutes."]}}